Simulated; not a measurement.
{"formula": "SrCuMnS3", "space_group": "P2_1/m", "property": "band gap", "method": {"name": "HSE06, without phonons or spin–orbit coupling", "program": "dft", "known_error": "In our tests on 44 magnetic insulators of 3d metals, HSE06 missed the measured gap, mostly an edge of absorption, by 0.7 eV on average, and was usually too wide."}, "notes": ["HSE06 can hold up moments and open a false gap in a compound that is really a metal, as many with one d electron or a mixed valence are.", "Coordinates of k are in the reciprocal axes of the conventional cell.", "The remaining notes are on the crystal's structure and ground state.", "Without a U, r²SCAN can turn an insulating sulfide or selenide with moments into a metal, as r²SCAN did GaV₄S₈ in our tests, though most such metals had no gap in HSE06 either.", "r²SCAN can give a metal moments that are too large, or that the real one lacks, and can choose the wrong order."], "values": {"band_gap_eV": 0.23, "gap_type": "indirect", "valence_top_at": "Γ", "conduction_bottom_at": "zone-boundary point k = (0, 0.5, 0)", "least_direct_gap_eV": 0.28, "least_direct_gap_at": "Γ"}, "structure": {"cell": {"a": 7.751, "b": 3.832, "c": 8.38, "beta": 107.5}, "sites": [["Sr", "2e", 0.2048, 0.25, 0.2433], ["Cu", "2e", 0.0861, 0.25, 0.5918], ["Mn", "2e", 0.6736, 0.25, 0.1499], ["S", "2e", 0.1076, 0.25, 0.8675], ["S", "2e", 0.5485, 0.25, 0.8556], ["S", "2e", 0.7628, 0.25, 0.4532]], "relaxed_in": "r²SCAN", "starting_structure": "a calculated one from the Alexandria database"}, "ground_state": {"method": "r²SCAN", "program": "dft", "energy_above_hull_meV_per_atom": 63, "band_gap_eV": 0.0, "magnetic_order": "antiferromagnetic"}, "run_times": {"this_property": ["HSE06 single point with band energies, 3 runs (12 atoms, 72 k-points, spin-polarised): from 97 s (bands at 5 k-points) to 1.7 min (bands at 7 k-points) on 16 vCPUs (AMD EPYC), summing to 5.0 min.", "PBEsol+U single point, 2 runs (12 atoms, 12 k-points, spin-polarised): 7 to 9 s each on 4 vCPUs (AMD EPYC).", "PBEsol+U search for the lowest filling of the orbitals (12 atoms, 12 k-points, spin-polarised, light settings): 20 s on 4 vCPUs (AMD EPYC).", "Together these used 83 vCPU-minutes."]}}